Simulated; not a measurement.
{"formula": "YMgAl", "space_group": "P-62m", "property": "surface energy and work function", "of": {"face": "(1 1 -2 1)", "terminations": ["MgAl, with Y at 0.41 Å beneath it as cut", "2 Al, with 2 Y at 0.19 Å beneath it as cut"]}, "method": {"name": "r²SCAN on a slab", "program": "dft", "known_error": "In our r²SCAN tests, work functions were 0.2 eV too low on average and up to 0.7 (37 faces of 16 crystals), and five elements' mean surface energies within 21% of measurement; compounds' are untested."}, "notes": ["The surface stress is rough: in our test on one face of a metal, it went from 0.8 to 1.9 N/m with the mesh and the thickness.", "The cut breaks 12.1 Y–Mg (3.31 to 3.58 Å), 9.4 Y–Al (3.15 to 3.19 Å), 6.7 Mg–Al (2.86 to 2.88 Å), 5.4 Y–Y (3.78 Å) and 2.7 Mg–Mg (3.07 Å) bonds per nm², for the two new faces together.", "The slab's two sides differ, so its energy and stress are their means, and any pair of numbers is in the order of the terminations.", "The slab is bare and stoichiometric. A learned potential (PET-OMat) chose its cut and starting positions, from which r²SCAN relaxed it, with its middle held. A reconstruction may have been missed, and no other thickness was tried."], "caution": "The crystal's structure or ground state is in some doubt; see the notes after the results.", "structure": {"cell": {"a": 7.361, "c": 4.551}, "sites": [["Y", "3f", 0.4332, 0, 0], ["Mg", "3g", 0.7591, 0, 0.5], ["Al", "1a", 0, 0, 0], ["Al", "2d", "1/3", "2/3", 0.5]], "relaxed_in": "r²SCAN", "starting_structure": "a calculated one from the Materials Project", "slab": {"atoms": 36, "thickness_A": 11.4, "surface_cell": {"a": 8.65, "b": 8.65, "gamma": 94.9}}}, "values": {"mean_surface_energy_J_per_m2": 1.19, "work_function_eV": [3.75, 3.93], "mean_tensile_surface_stress_averaged_over_directions_N_per_m": 0.6, "outer_atoms_move_out_from_slab_middle_A": [{"Mg": -0.02, "Al": -0.1}, {"Al": -0.07}]}, "ground_state": {"method": "r²SCAN", "program": "dft", "energy_above_hull_meV_per_atom": 0, "magnetic_order": "none"}, "notes_on_the_results": {"notes": ["The remaining notes are on the crystal's structure and ground state.", "Learned potentials relaxed some other structures of this formula and put them higher, and DFT didn't calculate them, so one may still be lower."]}, "run_times": {"this_property": ["The learned potential PET-OMat, first guess at the structure, which DFT may not use (9 atoms): 11 s on 4 vCPUs (AMD EPYC).", "The learned potential PET-OMat, screening and relaxations of candidate slabs, 3 runs (at most 112 atoms): from 19 s (1 face) to 2.8 min (11 faces) on 16 vCPUs (AMD EPYC), summing to 3.7 min.", "r²SCAN relaxation in a fixed cell, 4 runs (cell with vacuum): from 21 s (27 atoms, 25 k-points, 5 steps) to 70 s (36 atoms, 25 k-points, 4 steps) on 16 vCPUs (AMD EPYC), summing to 2.5 min.", "r²SCAN single point, 4 runs (cell with vacuum): from 18 s (27 atoms, 64 k-points) to 68 s (36 atoms, 49 k-points) on 16 vCPUs (AMD EPYC), summing to 2.6 min.", "r²SCAN single point, 3 runs (9 atoms): from 22 s (960 k-points) to 72 s (1,127 k-points) on 4 vCPUs (AMD EPYC), summing to 2.7 min.", "Together these used 2.5 vCPU-hours.", "These runs were for 4 cuts of its faces together."]}}